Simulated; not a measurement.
{"formula": "CeSbN", "space_group": "P4/nmm", "property": "Bader charges", "method": {"name": "r²SCAN, with Bader's analysis of the density", "program": "our DFT code", "known_error": "In our tests on over 100 crystals, our DFT code's and VASP's mean charges of an element differed by 0.01 e in the median, and by about 0.3 e at most, in perchlorates, where our DFT code's match a calculation with all the electrons."}, "notes": ["A Bader charge is not an oxidation state: in a salt it's usually smaller, and in an alloy it also counts how the atoms share the space.", "Our own script averages the atoms' charges, and gives any maximum of the density on a bond between two like atoms of a non-metal or metalloid to those atoms.", "Electrons between the atoms, as in an electride, count as an atom's unless the density has a maximum there.", "The values leave out spin–orbit coupling.", "The remaining notes are on the crystal's structure and ground state.", "r²SCAN leaves the 4f electron of trivalent Ce at the Fermi level, which can make an insulator a metal. A partly filled 4f shell has several states in r²SCAN, and a calculation can end in one that is up to 0.1 eV per atom above the lowest."], "caution": "The crystal's structure or ground state is in some doubt; see the notes after the results.", "values": {"mean_charges_e": {"Ce": 1.93, "Sb": -0.44, "N": -1.49}, "mean_basin_volumes_Å3": {"Ce": 19.0, "Sb": 32.2, "N": 14.6}}, "structure": {"origin_choice": 2, "cell": {"a": 4.109, "c": 7.788}, "sites": [["Ce", "2c", 0.25, 0.25, 0.1339], ["Sb", "2c", 0.25, 0.25, 0.5602], ["N", "2a", 0.75, 0.25, 0]], "relaxed_in": "r²SCAN", "starting_structure": "a calculated one from the Alexandria database"}, "ground_state": {"method": "r²SCAN", "program": "our DFT code", "energy_above_hull_meV_per_atom": 0, "magnetic_order": "none"}, "notes_on_the_results": {"notes": ["The remaining notes are on the crystal's structure and ground state.", "Spin–orbit coupling takes the ground state's density of states at the Fermi level from 0.47 to 0.66 per eV per atom. So large a change may come from a sharp peak, and is then unreliable."]}, "run_times": {"this_property": ["Our DFT code, r²SCAN single point with Bader charges (6 atoms, 648 k-points): 48 s on 4 vCPUs (Intel Xeon)."]}}